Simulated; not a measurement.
{"formula": "MgNi4O8", "space_group": "R-3m", "property": "Raman spectrum", "method": {"name": "harmonic modes at Γ, from force constants by displacements in r²SCAN+U", "program": "The DFT code, with our own scripts for the modes and their symmetries", "known_error": "In our tests on 11 magnets with a gap, ten of them with a U, half of 62 measured Raman lines were met within 1.2%, and nine in ten within 3.8%."}, "notes": ["Only a few kinds of bond are examined in naming a mode's motion, so it may also stretch others.", "The magnetic order has less symmetry than the atoms, and the modes are averaged over its domains, so any splitting that it causes is left out.", "Scattering by magnons is left out.", "The remaining notes are on the crystal's structure and ground state.", "In our tests on oxides of divalent Mn or Ni, the gap in r²SCAN with a U was mostly too narrow, by up to 1.8 eV.", "r²SCAN+U can choose the wrong magnetic order, or give one to a crystal that really has none."], "values": {"lines_allowed_by_symmetry": 7, "strongest_line_cm-1": null, "strongest_line_percent_of_area": null, "strongest_line_efficiency_1e-9_per_cm_per_sr": null, "total_efficiency_1e-9_per_cm_per_sr": null, "lines": [{"frequency_cm-1": 424, "symmetry": "Eg", "kinetic_energy_and_motion": "O 100%"}, {"frequency_cm-1": 454, "symmetry": "A1g", "kinetic_energy_and_motion": "O 100%"}, {"frequency_cm-1": 469, "symmetry": "Eg", "kinetic_energy_and_motion": "O 100%; stretches Ni–O"}, {"frequency_cm-1": 514, "symmetry": "Eg", "kinetic_energy_and_motion": "O 100%; stretches Ni–O"}, {"frequency_cm-1": 583, "symmetry": "Eg", "kinetic_energy_and_motion": "O 100%; stretches Ni–O"}, {"frequency_cm-1": 595, "symmetry": "A1g", "kinetic_energy_and_motion": "O 100%"}, {"frequency_cm-1": 630, "symmetry": "A1g", "kinetic_energy_and_motion": "O 100%"}], "optical_modes_by_where_symmetry_allows_them": {"Raman": "3A1g + 4Eg", "infrared": "6A2u + 8Eu", "neither Raman nor infrared": "2A1u + A2g"}}, "structure": {"cell": {"a": 5.65, "c": 14.648}, "sites": [["Mg", "3a", 0, 0, 0], ["Ni", "3b", 0, 0, 0.5], ["Ni", "9d", 0.5, 0, 0.5], ["O", "6c", 0, 0, 0.2312], ["O", "18h", 0.154, 0.846, 0.098]], "relaxed_in": "r²SCAN+U (U = 2.4 eV on Ni)", "starting_structure": "a calculated one from the Materials Project"}, "ground_state": {"method": "r²SCAN+U", "program": "dft", "energy_above_hull_meV_per_atom": 55, "magnetic_order": "antiferromagnetic"}, "notes_on_the_results": {"notes": ["The lines' areas aren't calculated. The DFT code gives a magnet's only in a GGA, and in PBEsol without a U this one has no gap, or almost none.", "A separate calculation of its harmonic spectrum, by frozen waves, found no imaginary mode at its own wavevectors."]}, "run_times": {"this_property": ["r²SCAN+U finite-difference Γ-point phonons with their ground state (26 atoms, 150 k-points, spin-polarised): 57 min on 16 vCPUs (AMD EPYC).", "PBEsol single point (26 atoms, 36 k-points, spin-polarised): 26 s on 4 vCPUs (Intel Xeon).", "Together these used 15 vCPU-hours."]}}